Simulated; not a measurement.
{"fragment": "SiClCH2CHCH2", "formula": "SiC3H5Cl", "face": "MnP-type RhSi(011)", "about": "Part of a network of reactions for the thermal atomic layer deposition of RhSi on itself. The slab was cut from the crystal at rev-vdW-DF2's lattice (a = 5.570, b = 3.107, c = 6.393 Å), and is 7.0 Å thick, with its lowest 50% of atoms held and Si outermost. In rev-vdW-DF2 it had the lowest surface energy of 38 endings of 9 low-index faces that aren't polar, each in its smallest cell, at chemical potentials midway between those of the film's equilibria with its two neighbouring solids. In rev-vdW-DF2's tests of this slab with Cl, CO and an adatom, a finer k-mesh than the energies' moved an energy of adsorption by up to 0.02 eV (1.2%), and more held layers by 0.05 eV (3.8%), where the percentages are of those energies' mean size. The film is taken to be this form of the crystal, though it may grow in another, or be amorphous.", "method": "Plane-wave PAW DFT. rev-vdW-DF2 made the structures and vibrations, from starts that learned potentials proposed, and r²SCAN+rVV10, optB88-vdW and RPBE are single points on those structures. optB88-vdW is close kin to rev-vdW-DF2, so their agreement shows little, and RPBE has no dispersion, so it binds large fragments too weakly. A star marks what is adsorbed. Each fragment is alone in its cell on a clean face, where a film that grows is crowded and rough. Energies are electronic, with no zero-point energy unless they say so. The slab is Rh48Si48, with its lowest 48 atoms held, in a cell of 1.58 nm² by 25 Å, with a dipole correction. Its k-mesh is 2×2 shifted for structures and 2×2 shifted for energies, which are extrapolated from a Gaussian smearing of 0.2 eV. Each energy had a search for lower electronic states. rev-vdW-DF2's also tested for a magnet, and the other methods have spin only where it found one. Free molecules and solids were relaxed in rev-vdW-DF2 too, in cells and meshes of their own, and each method has one cutoff for them and the slab. Atoms count as bonded within 1.22 times the sum of their covalent radii plus 0.1 Å, and hollows of different stacking aren't told apart. Wavenumbers are with the slab held still, so by the reduced mass the stretch of a bond to one of its atoms is too low, by up to about half where that atom is much the lighter.", "search": "The learned potential PET-MAD relaxed 112 starts, which were made by docking it at random sites. It then tried 96 changes to the lowest. Another learned potential relaxed 144 more starts. DFT relaxed 5 of the proposed structures.", "known_errors": ["Against 9 binding energies of H, O and small molecules on Ru, Rh and Ir, derived from measurements, the mean absolute error was 0.33 eV (29% of the mean size) in rev-vdW-DF2, 0.49 (43%) in r²SCAN+rVV10, 0.33 (29%) in optB88-vdW and 0.29 (25%) in RPBE. In rev-vdW-DF2, all of them were too strong. RPBE's error is mostly that of NH₃ and two alkanes, which it binds too weakly or not at all. In rev-vdW-DF2, 7 differences between them of over 0.2 eV (0.61 on average) were 25% off, and 100% had the right sign. So rev-vdW-DF2 missed our pass mark (0.2 eV and 25%, with differences under 50% off and 85% right in sign). Trends between faces are barely tested. No measured case had a halogen, a precursor or a large ligand, or was on Mo or a compound.", "A random 75 early fragments were searched again, about three times as hard and from another seed. In rev-vdW-DF2 that found a state over 0.1 eV lower (3% of a mean formation energy) in 6 of them, by at most 0.8 eV. The larger ones among them had had about 50 to 65 starts on PET-MAD, where later ones have 112."], "first_starts_that_became_something_else_on_PET-MAD": {"cyclo[CH(CH2)CH2SiCl]*": 5, "SiCH2CHCH2* + Cl*": 4, "CH2CHCH2* + SiCl*": 1}, "formation_energy_eV": {"reaction": "3 CH4(g) + SiH4(g) + HCl(g) → SiClCH2CHCH2* + 6 H2(g)", "rev-vdW-DF2": 0.31, "r²SCAN+rVV10": 0.49, "optB88-vdW": 0.38, "RPBE": 2.09, "range": "1.78 eV, 218% of their mean size (0.18 eV without RPBE)", "signs": "agree"}, "in_rev-vdW-DF2": {"bonded": "C to 1 Rh; C to 1 Si; Si to 2 Rh", "bonds_to_the_slab_Å": {"C1–Rh(s)": [2.19], "C4–Si(s)": [1.93], "Si9–Rh(s)": [2.33, 2.38]}, "own_bonds_Å": {"C1–C4": 1.51, "C4–C6": 1.53, "C6–Si9": 1.9, "Si9–Cl10": 2.12}, "bader_charge_e": -0.22, "bader_charges_e": {"C1": -0.14, "C4": -0.57, "C6": -0.65, "Si9": 1.79, "Cl10": -0.75}, "work_function_eV": {"clean": 4.84, "with_it": 4.63}, "d_band_centre_of_the_bonded_atoms_when_clean_eV": -2.07, "largest_move_of_a_slab_atom_Å": 0.24, "poses_and_their_eV_above_it_on_the_structures_mesh": [["C to 1 Rh; C to 1 Si; Si to 2 Rh", 0.0], ["C to 1 Rh; C to 1 Si; Si to 2 Rh", 0.04], ["C to 1 Si; Si to 2 Rh", 0.22], ["C to 1 Rh; C to 1 Si; Si to 1 Rh and 1 Si", 0.27]], "structure_Å": "C1 0.00 0.00 1.50; H2 -0.74 0.81 1.54; H3 -0.39 -0.90 1.98; C4 1.37 0.46 1.95; H5 1.85 -0.30 2.58; C6 1.40 1.84 2.61; H7 2.34 1.99 3.17; H8 0.57 1.98 3.33; Si9 1.40 3.23 1.31; Cl10 2.00 4.91 2.46; Rh(s) 0.11 -0.76 -0.56; Si(s) 2.22 0.38 0.22; Rh(s) 2.44 2.70 -0.70; Rh(s) -0.16 3.68 -0.43"}, "run_times": ["a search for a fragment's poses with the learned potential PET-MAD (106 atoms): 585 s on 16 vCPUs (AMD EPYC).", "relaxations with a learned potential, and not DFT (106 atoms): 14 s on one shared H100.", "rev-vdW-DF2 relaxation of a slab, 6 runs (96 to 106 atoms): 34 to 677 s each on 16 vCPUs (AMD EPYC, Intel Xeon).", "rev-vdW-DF2 single point on a slab, with a search for lower electronic states, 3 runs (96 to 106 atoms): 30 to 305 s each on 16 vCPUs (AMD EPYC).", "r²SCAN+rVV10 single point on a slab, with a search for lower electronic states, 2 runs (96 to 106 atoms): 126 to 138 s each on 16 vCPUs (AMD EPYC).", "optB88-vdW single point on a slab, with a search for lower electronic states, 2 runs (96 to 106 atoms): 26 to 46 s each on 16 vCPUs (AMD EPYC, Intel Xeon).", "RPBE single point on a slab, with a search for lower electronic states, 2 runs (96 to 106 atoms): 19 to 79 s each on 16 vCPUs (AMD EPYC, Intel Xeon).", "rev-vdW-DF2 force constants of an adsorbate by finite differences in the DFT code, 2 runs (106 atoms): 820 to 858 s each on 16 vCPUs (Intel Xeon)."]}